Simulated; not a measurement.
{"formula": "Mg6Se5S", "space_group": "C2/m", "property": "point defect", "of": {"defect": "F on Se's site", "site": ["Se", "4g", 0, 0.3331, 0]}, "method": {"name": "HSE06 supercell at one k-point, with the atoms held where r²SCAN left them after a search in PBEsol, and corrected for its size", "program": "VASP 6.6.1, with our DFT code for the band gap and the permittivities, and pydefect 0.10.1 for the correction", "known_error": "Twenty donors' levels were 0.13 eV from measured ones on average, but the eight deeper than 0.1 eV were 0.3 off and the worst 1.2."}, "notes": ["Only the nearest neighbours are listed, so longer bonds may be left out.", "The remaining notes are on the crystal's structure and ground state.", "The gap in r²SCAN is typically 20 to 30% too narrow, by our tests."], "caution": "Some of these results are doubtful; see the notes after them.", "values": {"host_band_gap_eV": 2.78, "stable_charges": [1, 0], "transition_levels": [{"charges": "+1/0", "above_valence_band_eV": 2.76, "below_conduction_band_eV": 0.01, "kind": "shallow donor"}]}, "structure": {"cell": {"a": 6.65, "b": 11.519, "c": 6.648, "beta": 109.47}, "sites": [["Mg", "4i", 0.2573, 0, 0.7463], ["Mg", "8j", 0.2447, 0.3375, 0.7469], ["Se", "2a", 0, 0, 0], ["Se", "4g", 0, 0.3331, 0], ["Se", "4h", 0, 0.1669, 0.5], ["S", "2d", 0, 0.5, 0.5]], "relaxed_in": "r²SCAN", "starting_structure": "a calculated one from the Alexandria database"}, "ground_state": {"method": "r²SCAN", "program": "our DFT code", "energy_above_hull_meV_per_atom": 16, "magnetic_order": "none"}, "notes_on_the_results": {"notes": ["Charges from +1 to −1 were calculated, in a supercell of 48 atoms whose images lie 10.2 Å apart. There, at one mean-value k-point, away from Γ, VASP relaxed 13 defect structures with PBEsol, and then, with r²SCAN, the best at each charge that the defect held. A relaxation stops, often at its first step in the second functional, once it is predicted to gain under 4 meV more in the first or 8 meV in the second, and that gain is counted. One that runs out of steps may have up to 50 meV left. The size correction (after Kumagai and Oba) uses a static permittivity of 17.1 to 17.2 by axis. Of three sites it is on the one that is lowest at a charge of +1, by 0.10 and 0.12 eV in PBEsol. Its other charges were started only there, and on another site its levels may differ.", "VASP then ran HSE06 on two of the defect's structures and on the perfect cell, with the atoms held. Those are the states that were stable in r²SCAN or might become so, and the hybrid hasn't tested any other charge. The valence-band top is the perfect cell's highest level, moved by r²SCAN's step from its k-point to the true top, and the gap of 2.8 eV is HSE06's by our DFT code.", "As the Fermi level rises through the gap, the defect's charge goes from +1 to 0. (+1/0) is shallow: no deeper state of its electron was found, and a hydrogen-like model with a calculated band mass of 0.31 free-electron masses binds it by roughly 0.014 eV. No negative state was found to be stable in the gap.", "Counting from the valence-band top, the study from r²SCAN's energies, in the same gap, has (+1/0) shallow, about 0.014 eV from the conduction-band bottom by a hydrogen-like model.", "At a charge of +1, it has 3 Mg at 2.04 to 2.76 Å, where Se had 6 Mg at 2.70 to 2.77 Å (of which 3 Mg are now 3.03 to 3.60 Å away), and lies 0.8 Å off the site.", "A shallow level's depth isn't the hybrid's own, since the model takes its mass and permittivity from the study in r²SCAN. HSE06 often makes so wide a gap too narrow, by a few tenths of an eV or, in the widest, by over 2 eV, so levels may lie further from one edge or both than is given, and one just inside the true gap may be missed."]}, "run_times": {"this_property": ["Our DFT code, r²SCAN single point (12 atoms, 36 k-points): 6 s on 4 vCPUs (AMD EPYC).", "Our DFT code, HSE06 single point with band energies (12 atoms, 36 k-points, bands at 2 k-points): 66 s on 16 vCPUs (AMD EPYC).", "Our DFT code, r²SCAN single point with band energies (12 atoms, 100 k-points, bands at 4 k-points): 13 s on 4 vCPUs (AMD EPYC).", "Our DFT code, r²SCAN DFPT Γ-point phonons, permittivity and Born charges with their ground state (12 atoms, 4×4×4 k-mesh, further k-points of its own for the field's response): 51 s on 16 vCPUs (AMD EPYC).", "pydefect, finite-size charge corrections, 13 runs: 2 to 3 s each on 4 vCPUs, summing to 34 s.", "Its runs, timed or not, include those on the perfect crystal, and the semilocal search for the defect's structures."]}}